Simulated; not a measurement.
{"formula": "InB5O8(OH)2", "space_group": "C2", "property": "surface energy and band edges", "of": {"face": "(1 1 -1)", "terminations": ["half a plane of H, with O at 0.16 Å and B at 0.42 Å beneath it as cut", "half a plane of H, with BO at 0.54 Å beneath it as cut"]}, "method": {"name": "r²SCAN on a slab", "program": "dft"}, "notes": ["The cut leaves half of one plane on each side, and a face that ends in a whole plane can have very different values.", "The cut breaks 7.8 B–O (1.46 to 1.49 Å), 2.6 H–O (1.06 to 1.34 Å) and 2.6 In–O (2.15 Å) bonds per nm², for the two new faces together.", "The slab's two sides differ, so its energy and stress are their means, and any pair of numbers is in the order of the terminations.", "The slab is bare and stoichiometric. A learned potential (PET-OMat) chose its cut.", "The remaining notes are on the crystal's structure and ground state.", "The gap in r²SCAN is typically 20 to 30% too narrow, by our tests."], "caution": "Some of these results are doubtful; see the notes after them.", "values": {"mean_surface_energy_J_per_m2": null, "ionisation_energy_eV": null, "electron_affinity_eV": null}, "structure": {"cell": {"a": 4.377, "b": 7.856, "c": 8.594, "beta": 104}, "sites": [["In", "2a", 0, 0.0009, 0], ["H", "4c", 0.2197, 0.4819, 0.4248], ["B", "2b", 0, 0.7451, 0.5], ["B", "4c", 0.0966, 0.6725, 0.2246], ["B", "4c", 0.1129, 0.343, 0.22], ["O", "4c", 0.1403, 0.646, 0.3953], ["O", "4c", 0.1831, 0.5116, 0.1558], ["O", "4c", 0.2289, 0.3207, 0.819], ["O", "4c", 0.2395, 0.7075, 0.8501], ["O", "4c", 0.2466, 0.8525, 0.6037]], "relaxed_in": "r²SCAN", "starting_structure": "a calculated one from the Materials Cloud three-dimensional crystals database, as copied in the data set Massive Atomic Diversity", "slab": {"atoms": 180, "thickness_A": 18.6, "surface_cell": {"a": 8.65, "b": 8.99, "gamma": 82.6}}}, "ground_state": {"method": "r²SCAN", "program": "dft", "energy_above_hull_meV_per_atom": 0, "magnetic_order": "none"}, "notes_on_the_results": {"notes": ["As cut, the slab has an electric field inside, from a polar cut or from charge that passes between its sides, and it wasn't relaxed. Another termination of this face needn't have one. Such a field tilts a slab's levels, and makes its energy depend on its thickness. So its figures are unreliable, and none is given as a value."], "on_the_method": {"known_error": "None applies, since it gives no value."}}, "run_times": {"this_property": ["The learned potential PET-OMat, first guess at the structure, which DFT may not use (18 atoms): 14 s on 4 vCPUs (AMD EPYC).", "The learned potential PET-OMat, screening and relaxations of candidate slabs, 7 runs: from 3.3 min (at most 128 atoms, 1 face) to 19 min (at most 128 atoms, 12 faces) on 16 vCPUs (AMD EPYC), summing to 55 min.", "r²SCAN single point, 24 runs: from 11 s (36 atoms, 63 k-points) to 5.0 min (144 atoms, 52 k-points, cell with vacuum) on 16 vCPUs, summing to 37 min.", "r²SCAN single point, 6 runs (18 atoms): from 10 s to 17 s (both of those: 105 k-points) on 4 vCPUs (AMD EPYC), summing to 85 s.", "r²SCAN single point with band energies, 2 runs (18 atoms, bands at 1 k-point): 7 s (45 k-points) and 8 s (54 k-points) on 4 vCPUs (AMD EPYC).", "HSE06 single point with band energies (18 atoms, 45 k-points, bands at 4 k-points): 17 s on 16 vCPUs (AMD EPYC).", "Together these used 25 vCPU-hours.", "These runs were for 9 cuts of its faces together."]}}